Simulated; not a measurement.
{"formula": "CdS", "space_group": "P6_3mc", "property": "the optical frequencies, with the atoms that move in each", "method": {"name": "lattice dynamics at Γ, starting from the crystal as relaxed in RPBE", "program": "our DFT code", "run_in": "RPBE", "as_run": ["Our DFT code calculated the vibrations at Γ by perturbation theory in RPBE, for the relaxed crystal."], "in_general": "The harmonic frequencies at the zone centre of the primitive cell are calculated in the ground state's own method and magnetic order, for a metal or an insulator. They leave out the longitudinal shift, anharmonicity and the rest of the zone, so they can't show that a crystal is stable. Against 15 or more crystals' measurements, r²SCAN's and HSE06's highest frequency was typically 2 or 3% off, more if soft. Our DFT code gives the force constants, or VASP the forces on displaced atoms, from which our own scripts take them. The scripts impose the crystal's symmetry and the acoustic sum rule, and find the modes."}, "notes": ["Our DFT code calculated the vibrations at Γ by perturbation theory in RPBE, for the relaxed crystal."], "structure": {"cell": {"a": 4.254, "c": 6.919}, "sites": [["Cd", "2b", "1/3", "2/3", 0], ["S", "2b", "1/3", "2/3", 0.377]], "relaxed_in": "RPBE", "starting_structure": "a measured one from the Crystallography Open Database"}, "values": {"lowest_optical_vibration_at_Γ_in_cm⁻¹": 45, "highest_vibration_at_Γ_without_the_longitudinal_shift_in_cm⁻¹": 268}, "notes_on_the_results": {"notes": ["Optical vibrations at Γ in cm⁻¹, each with the element that has the largest share of its kinetic energy: 45 (×2, 85% Cd), 125 (98% Cd), 197 (78% S), 205 (×2, 78% S), 217 (×2, 85% S), 268 (98% S). In a polar crystal these are the transverse frequencies.", "Each element's frequency in cm⁻¹, if one of its atoms moved in every primitive cell, all in step, with the other atoms held, as a root mean square over sites and directions: Cd 101 and S 203. The root mean square of all the frequencies at Γ, with the three acoustic ones as zero, is 160 cm⁻¹."]}, "run_times": {"this_calculation": ["Our DFT code, RPBE DFPT Γ-point phonons with their ground state (4 atoms, 320 k-points): 28 s on 4 vCPUs (Intel Xeon).", "Our DFT code, RPBE DFPT Γ-point phonons with their ground state (4 atoms, 1,008 k-points): 31 s on 16 vCPUs (Intel Xeon).", "Together these used 10 vCPU-minutes."]}}